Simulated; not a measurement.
{"fragment": "BH2", "formula": "BH2", "face": "W(110)", "about": "Part of a network of reactions for the thermal atomic layer deposition of W on itself. The slab was cut from the crystal at rev-vdW-DF2's lattice (a = 3.172 Å), and is 6.7 Å thick, with its lowest 50% of atoms held. In rev-vdW-DF2's tests of this slab with Cl, CO and an adatom, a finer k-mesh than the energies' moved an energy of adsorption by up to 0.04 eV (2.1%), a wider cell (where the site was the same) by 0.010 eV (0.5%), and more held layers by 0.02 eV (0.8%), where the percentages are of those energies' mean size.", "method": "Plane-wave PAW DFT. rev-vdW-DF2 made the structures and vibrations, from starts that learned potentials proposed, and r²SCAN+rVV10, optB88-vdW and RPBE are single points on those structures. optB88-vdW is close kin to rev-vdW-DF2, so their agreement shows little, and RPBE has no dispersion, so it binds large fragments too weakly. A star marks what is adsorbed. Each fragment is alone in its cell on a clean face, where a film that grows is crowded and rough. Energies are electronic, with no zero-point energy unless they say so. The slab is W64, with its lowest 32 atoms held, in a cell of 1.14 nm² by 22.5 Å, with a dipole correction. Its k-mesh is 3×3 for structures and 3×3 for energies, which are extrapolated from a Gaussian smearing of 0.2 eV. Each energy had a search for lower electronic states. rev-vdW-DF2's also tested for a magnet, and the other methods have spin only where it found one. Free molecules and solids were relaxed in rev-vdW-DF2 too, in cells and meshes of their own, and each method has one cutoff for them and the slab. Atoms count as bonded within 1.22 times the sum of their covalent radii plus 0.1 Å, and hollows of different stacking aren't told apart. Wavenumbers are with the slab held still, so by the reduced mass the stretch of a bond to one of its atoms is too low, by up to about half where that atom is much the lighter.", "search": "The learned potential PET-MAD relaxed 32 starts, which were made by docking it at random sites. It then tried 16 changes to the lowest. Another learned potential relaxed 96 more starts. DFT relaxed 3 of the proposed structures.", "known_errors": ["Against 9 binding energies of H, O and small molecules on Ru, Rh and Ir, derived from measurements, the mean absolute error was 0.33 eV (29% of the mean size) in rev-vdW-DF2, 0.49 (43%) in r²SCAN+rVV10, 0.33 (29%) in optB88-vdW and 0.29 (25%) in RPBE. In rev-vdW-DF2, all of them were too strong. RPBE's error is mostly that of NH₃ and two alkanes, which it binds too weakly or not at all. In rev-vdW-DF2, 7 differences between them of over 0.2 eV (0.61 on average) were 25% off, and 100% had the right sign. So rev-vdW-DF2 missed our pass mark (0.2 eV and 25%, with differences under 50% off and 85% right in sign). Trends between faces are barely tested. No measured case had a halogen, a precursor or a large ligand, or was on Mo or a compound.", "A random 75 early fragments were searched again, about three times as hard and from another seed. In rev-vdW-DF2 that found a state over 0.1 eV lower (3% of a mean formation energy) in 6 of them, by at most 0.8 eV. The larger ones among them had had about 50 to 65 starts on PET-MAD, where later ones have 112."], "formation_energy_eV": {"reaction": "BH3(g) → BH2* + 0.5 H2(g)", "rev-vdW-DF2": -2.65, "r²SCAN+rVV10": -2.96, "optB88-vdW": -2.46, "RPBE": -2.27, "range": "0.69 eV, 27% of their mean size (0.50 eV without RPBE)", "signs": "agree"}, "in_rev-vdW-DF2": {"bonded": "B to 4 W; H to 1 W (×2)", "bonds_to_the_slab_Å": {"B1–W(s)": [2.17, 2.17, 2.68, 2.68], "H2–W(s)": [2.13], "H3–W(s)": [2.12]}, "own_bonds_Å": {"B1–H2": 1.25, "B1–H3": 1.25}, "bader_charge_e": -0.72, "bader_charges_e": {"B1": 0.31, "H2": -0.51, "H3": -0.51}, "work_function_eV": {"clean": 5.02, "with_it": 4.9}, "d_band_centre_of_the_bonded_atoms_when_clean_eV": 0.0, "largest_move_of_a_slab_atom_Å": 0.06, "wavenumbers_cm-1": "194 356 463 490 509 605 1021 2174 2273", "poses_and_their_eV_above_it_on_the_structures_mesh": [["B to 4 W; H to 1 W (×2)", 0.0], ["B to 3 W; H to 1 W", 0.39], ["B to 3 W; H to 1 W (×2)", 0.39]], "structure_Å": "B1 0.00 0.00 1.48; H2 -0.63 -0.88 2.10; H3 0.62 0.89 2.10; W(s) -1.83 1.30 0.02; W(s) -0.94 -1.32 0.05; W(s) 0.93 1.32 0.05; W(s) 1.83 -1.29 0.02"}, "run_times": ["a search for a fragment's poses with the learned potential PET-MAD (67 atoms): 92 s on 16 vCPUs (Intel Xeon).", "relaxations with a learned potential, and not DFT (67 atoms): 8 s on one shared H100.", "rev-vdW-DF2 relaxation of a slab, 4 runs (64 to 67 atoms): 78 to 343 s each on 16 vCPUs (Intel Xeon).", "rev-vdW-DF2 single point on a slab, with a search for lower electronic states, 3 runs (64 to 67 atoms): 35 to 547 s each on 16 vCPUs (AMD EPYC, Intel Xeon).", "r²SCAN+rVV10 single point on a slab, with a search for lower electronic states, 2 runs (64 to 67 atoms): 143 to 196 s each on 16 vCPUs (AMD EPYC, Intel Xeon).", "optB88-vdW single point on a slab, with a search for lower electronic states, 2 runs (64 to 67 atoms): 45 to 75 s each on 16 vCPUs (AMD EPYC).", "RPBE single point on a slab, with a search for lower electronic states, 2 runs (64 to 67 atoms): 36 to 91 s each on 16 vCPUs (AMD EPYC, Intel Xeon).", "rev-vdW-DF2 force constants of an adsorbate by finite differences in the DFT code (67 atoms): 1,257 s on 16 vCPUs (Intel Xeon)."]}